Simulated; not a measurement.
{"formula": "Na2FeO3", "space_group": "P-1", "property": "magnetocrystalline anisotropy and orbital moments", "method": {"name": "r²SCAN with spin–orbit coupling, in the projected form, by second variation", "program": "dft", "known_error": "Our tests hardly cover such a crystal, and so don't give its error. r²SCAN has no unique form for spins that can tilt. On 60 random magnets with small cells, in the DFT code but with older PAW data and coarser k-meshes, the spin–orbit part in its multicollinear form, which we trust less, differed from the projected form's by a median of 21%, and had the other sign for 6. In the projected form, second variation came within 10% of self-consistent runs for 56 of the 58 of those that had both."}, "notes": ["Spin–orbit coupling is added to the collinear state by second variation. In r²SCAN the spin moments within atomic spheres are Fe ±3.03 μB. This calculation leaves out the U, so its moments and gap differ from the ground state's. Without spin–orbit coupling, and on a rough k-mesh, the gap is about 1.3 eV.", "None of the insulators with first-row d³ or high-spin d⁵ ions that we set against measurement had a measured anisotropy over 0.3 meV per magnetic atom. Where the calculated one was larger, PBE and r²SCAN have differed by as much as a factor of two or three.", "The anisotropy is for 0 K, and includes the dipolar energy. We haven't tested the orbital moments against measurements.", "An element's sites are numbered as they come in the structure.", "The remaining notes are on the crystal's structure and ground state.", "In our tests on oxides, the gap in r²SCAN with a U missed measured ones by 0.5 eV on average, and was about as often too wide as too narrow.", "r²SCAN+U can choose the wrong magnetic order, or give one to a crystal that really has none."], "caution": "Some of these results are doubtful; see the notes after them.", "structure": {"cell": {"a": 5.231, "b": 5.238, "c": 5.572, "alpha": 80.12, "beta": 72.07, "gamma": 63.28}, "sites": [["Na", "1a", 0, 0, 0], ["Na", "1f", 0.5, 0, 0.5], ["Na", "2i", 0.1589, 0.6849, 0.4923], ["Fe", "2i", 0.3291, 0.3337, 0.0013], ["O", "2i", 0.1058, 0.3564, 0.7935], ["O", "2i", 0.2807, 0.0345, 0.2081], ["O", "2i", 0.4524, 0.6169, 0.8013]], "relaxed_in": "r²SCAN+U (U = 2.5 eV on Fe)", "starting_structure": "a calculated one from the Materials Project"}, "values": {"anisotropy_constant_MJ_per_m3": 2.06, "anisotropy_energy_meV_per_magnetic_atom": 0.83, "easy_axis": "[1 −0.79 −0.60]", "hard_axis": "[1 0.61 0.35]", "direction_is_clear_of_the_known_error": null, "orbital_moments_μB": {"spins along [1 −0.79 −0.60]": {"Fe": 0.002, "O1": 0.005, "O2": 0.005}, "spins along [0.16 −0.93 1]": {"Fe": 0.017, "O1": 0.002, "O2": -0.001}}}, "ground_state": {"method": "r²SCAN+U", "program": "dft", "energy_above_hull_meV_per_atom": 20, "magnetic_order": "antiferromagnetic"}, "notes_on_the_results": {"notes": ["In the calculated order, spins are opposed in all of the Fe–Fe pairs at 3.00 Å and in all at 3.08 Å. The real crystal's pattern can be another.", "These values may be far off, even in sign, since it is an insulator whose Fe has 4 of one spin's d orbitals, and none of the other's, over 80% full.", "The easiest direction comes out as [1 −0.79 −0.60]. Spins along [0.16 −0.93 1] cost 0.83 meV per magnetic atom more, and along [1 0.61 0.35], the hardest, 0.87. The barrier between the first two is K = 2.06 MJ/m³.", "In meV per magnetic atom, the energy along [0.16 −0.93 1] less that along [1 −0.79 −0.60] is made of +0.85 from spin–orbit coupling in second variation and −0.02 from the dipolar fields between the atoms (without a sample's shape). Half the change in each element's spin–orbit energy is Na +0.00, Fe +0.89, O −0.03. That splits what two elements cause together equally between them, and would add up to the first part if second order were exact.", "Orbital moments are means over a site's atoms, projected on orthogonalised (Löwdin) atomic orbitals, in second variation, and positive where parallel to the atom's spin.", "The dipolar part is summed over the spin density of the run without spin–orbit coupling. It leaves out each atom's field on itself, taking an atom to be all the points that lie nearest to it. With touching spheres as the atoms, it would be +0.00 meV per magnetic atom, in place of −0.02.", "In its projected form, r²SCAN sees the spin density only along the direction that is being tested, so a tilt of the spins away from that direction has no exchange field.", "The finest k-mesh has 640 points, with a smearing of 0.05 eV. The directions are compared by their free energies at that smearing. The PAW data and the cutoff, of 594 eV, are the defaults of the DFT code.", "The remaining notes are on the crystal's structure and ground state.", "The crystal lies 20 meV per atom above another structure of this formula, one from our own calculations in space group C2/c."]}, "run_times": {"this_property": ["r²SCAN single point (12 atoms, 80 k-points, spin-polarised): 29 s on 4 vCPUs (Intel Xeon).", "NumPy and SciPy, dipolar sum over the spin density: 8 s on 4 vCPUs (Intel Xeon).", "r²SCAN single point with force-theorem magnetic anisotropy, continued from the converged state, 2 runs (12 atoms, 80 k-points, spin-polarised): 69 s and 5.2 min (640-point k-mesh for the non-self-consistent bands) on 4 vCPUs (Intel Xeon).", "Together these used 28 vCPU-minutes."]}}